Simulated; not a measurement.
{"material": "BiOBr on MoSi₂N₄", "family": "stacked monolayers of unlike semiconductors", "design": {"first": "MoSi2N4", "second": "BiOBr"}, "what": "The band offsets of one monolayer on another. The barrier for an electron is the second sheet's conduction edge less the first's, and for a hole the first's valence edge less the second's. Where a sheet's two faces are of different elements, the one named last faces the other sheet. A polar sheet's free structure may be given either way up. No sheet's stability was tested. Structures are Cartesian, in Å.", "method": "Each free sheet is relaxed in r²SCAN+rVV10 within its structure type, after a rough relaxation in PBEsol. Its band edges against the vacuum are HSE06's, with r²SCAN's shift by spin–orbit coupling. A slightly strained common cell, relaxed in r²SCAN+rVV10, adds the dipole that joining makes. It stands for a twisted or incommensurate stack, on which the spacing and binding depend. The sheets' mixing of states and screening of each other are left out, as are excitons, and an alloy is one ordered cell. All is in VASP, without spin polarisation.", "check_against_measurements": {"summary": "No barrier for electrons was scored against a measurement in this family. Five between dichalcogenides of Mo, W or Pt were missed by 0.07 eV on average (Baranowski 2017, Li 2021, Catanzaro 2023, Zhao 2024, Zhang 2025). The one that was found for another sheet, from MoS₂ into BN, is converted from two measurements for holes that disagree (Xing 2020, Huberich 2026), and the calculation is 1.3 eV under their mean. The barrier for holes failed its check, mostly through doubtful measurements that it missed by up to 2.8 eV, as from WSe₂ into SnS₂ (Zribi 2019). It was 0.4 to 0.5 eV too small into BN from three dichalcogenides (Ulstrup 2019, Sushko 2020, Magorrian 2022), and 0.4 too large from MoSe₂ into PbI₂ (Xiao 2020). From WS₂ into GaS it is 0.97 eV, against 0.58 for stoichiometric GaS and 0.92 for a sulphur-poor film (Lu 2021). The least change below is a guess from those misses. No binding energy was checked.", "properties": {"barrier for electrons": {"bar": "unchecked", "least_change_taken_as_resolved": "0.6 eV"}}, "failed": {"barrier for holes": "an error in a change of 1.12 eV, against a bar of 0.35 and 1.07 for predicting no change, mostly through three doubtful measurements among nine"}}, "first": {"name": "MoSi2N4", "formula": "MoSi2N4", "structure_type": "seven planes, like MoSi₂N₄", "edges_against_the_facing_vacuum_eV": {"r2SCAN": {"valence": -5.444, "conduction": -3.516}, "HSE06": {"valence": -5.892, "conduction": -3.493}, "HSE06_with_spin_orbit_shift": {"valence": -5.893, "conduction": -3.497}}, "edges_in_this_cell's_zone": ["Γ", "K"], "gap_eV": 2.396, "least_direct_gap_eV": 2.538, "vacuum_rise_from_far_to_facing_side_eV": -0.0, "before_relaxing": {"symbols": ["N", "Si", "N", "Mo", "N", "Si", "N"], "cell": [[2.9484, 0.0, 0.0], [-1.4742, 2.553389, 0.0], [0.0, 0.0, 21.283563]], "positions": [[1.4742, 0.85113, 7.0], [0.0, 1.70226, 7.643982], [0.0, 1.70226, 9.463982], [0.0, 0.0, 10.641782], [0.0, 1.70226, 11.819581], [0.0, 1.70226, 13.639581], [1.4742, 0.85113, 14.283563]]}, "relaxed": {"symbols": ["N", "Si", "N", "Mo", "N", "Si", "N"], "cell": [[2.891217, 0.0, 0.0], [-1.445609, 2.503867, 0.0], [0.0, 0.0, 20.957404]], "positions": [[1.445609, 0.834622, 7.0], [0.0, 1.669245, 7.495911], [0.0, 1.669245, 9.231317], [0.0, -0.0, 10.478702], [0.0, 1.669245, 11.726088], [0.0, 1.669245, 13.461494], [1.445609, 0.834622, 13.957404]]}}, "second": {"name": "BiOBr", "formula": "BiOBr", "structure_type": "square, like PbFCl", "edges_against_the_facing_vacuum_eV": {"r2SCAN": {"valence": -7.564, "conduction": -4.671}, "HSE06": {"valence": -7.965, "conduction": -4.554}, "HSE06_with_spin_orbit_shift": {"valence": -7.905, "conduction": -4.822}}, "edges_in_this_cell's_zone": ["0.43 Å⁻¹ from Γ", "Γ"], "gap_eV": 3.083, "least_direct_gap_eV": 3.576, "vacuum_rise_from_far_to_facing_side_eV": 0.0, "before_relaxing": {"symbols": ["Br", "Bi", "O", "O", "Bi", "Br"], "cell": [[3.876, 0.0, 0.0], [0.0, 3.876, 0.0], [0.0, 0.0, 19.5568]], "positions": [[0.0, 1.938, 7.0], [1.938, 0.0, 8.57], [0.0, 0.0, 9.7784], [1.938, 1.938, 9.7784], [0.0, 1.938, 10.9868], [1.938, 0.0, 12.5568]]}, "relaxed": {"symbols": ["Br", "Bi", "O", "O", "Bi", "Br"], "cell": [[3.898325, 0.0, 0.0], [0.0, 3.898325, 0.0], [0.0, 0.0, 19.696938]], "positions": [[0.0, 1.949162, 7.0], [1.949162, 0.0, 8.593389], [0.0, 0.0, 9.848469], [1.949162, 1.949162, 9.848469], [0.0, 1.949162, 11.103549], [1.949162, 0.0, 12.696938]]}}, "alignment": "type II, with electrons in BiOBr and holes in MoSi₂N₄, 1.09 eV apart", "barriers_from_first_into_second_eV": {"electron": -1.31, "hole": 1.998}, "stack": {"principal_strains": [[0.0305, -0.005], [0.005, -0.028]], "spacing_A": 3.378, "rigid_binding_meV_per_A2": 15.58, "rise_of_second_sheet_by_the_dipole_eV": 0.014, "before_relaxing": {"symbols": ["N", "Si", "N", "Mo", "N", "Si", "N", "N", "Si", "N", "Mo", "N", "Si", "N", "N", "Si", "N", "Mo", "N", "Si", "N", "N", "Si", "N", "Mo", "N", "Si", "N", "N", "Si", "N", "Mo", "N", "Si", "N", "N", "Si", "N", "Mo", "N", "Si", "N", "N", "Si", "N", "Mo", "N", "Si", "N", "N", "Si", "N", "Mo", "N", "Si", "N", "N", "Si", "N", "Mo", "N", "Si", "N", "N", "Si", "N", "Mo", "N", "Si", "N", "N", "Si", "N", "Mo", "N", "Si", "N", "N", "Si", "N", "Mo", "N", "Si", "N", "Br", "Bi", "O", "O", "Bi", "Br", "Br", "Bi", "O", "O", "Bi", "Br", "Br", "Bi", "O", "O", "Bi", "Br", "Br", "Bi", "O", "O", "Bi", "Br", "Br", "Bi", "O", "O", "Bi", "Br", "Br", "Bi", "O", "O", "Bi", "Br"], "cell": [[8.695312, 0.0, 0.0], [-3.189724, 10.244402, 0.0], [0.0, 0.0, 29.822342]], "positions": [[2.704245, 6.829602, 7.0], [4.177738, 5.975901, 7.495911], [4.177738, 5.975901, 9.231317], [4.129191, 7.683302, 10.478702], [4.177738, 5.975901, 11.726088], [4.177738, 5.975901, 13.461494], [2.704245, 6.829602, 13.957404], [4.226286, 4.268501, 7.0], [5.699779, 3.4148, 7.495911], [5.699779, 3.4148, 9.231317], [5.651231, 5.122201, 10.478702], [5.699779, 3.4148, 11.726088], [5.699779, 3.4148, 13.461494], [4.226286, 4.268501, 13.957404], [5.748326, 1.707401, 7.0], [7.221819, 0.8537, 7.495911], [7.221819, 0.8537, 9.231317], [7.173272, 2.561101, 10.478702], [7.221819, 0.8537, 11.726088], [7.221819, 0.8537, 13.461494], [5.748326, 1.707401, 13.957404], [-0.194192, 6.829602, 7.0], [1.279301, 5.975901, 7.495911], [1.279301, 5.975901, 9.231317], [1.230753, 7.683302, 10.478702], [1.279301, 5.975901, 11.726088], [1.279301, 5.975901, 13.461494], [-0.194192, 6.829602, 13.957404], [1.327848, 4.268501, 7.0], [2.801341, 3.4148, 7.495911], [2.801341, 3.4148, 9.231317], [2.752794, 5.122201, 10.478702], [2.801341, 3.4148, 11.726088], [2.801341, 3.4148, 13.461494], [1.327848, 4.268501, 13.957404], [2.849889, 1.707401, 7.0], [4.323382, 0.8537, 7.495911], [4.323382, 0.8537, 9.231317], [4.274834, 2.561101, 10.478702], [4.323382, 0.8537, 11.726088], [4.323382, 0.8537, 13.461494], [2.849889, 1.707401, 13.957404], [1.182205, 9.390703, 7.0], [2.655698, 8.537002, 7.495911], [2.655698, 8.537002, 9.231317], [5.796875, 0.0, 10.478702], [2.655698, 8.537002, 11.726088], [2.655698, 8.537002, 13.461494], [1.182205, 9.390703, 13.957404], [5.602683, 6.829602, 7.0], [-1.619136, 5.975901, 7.495911], [-1.619136, 5.975901, 9.231317], [-1.667684, 7.683302, 10.478702], [-1.619136, 5.975901, 11.726088], [-1.619136, 5.975901, 13.461494], [5.602683, 6.829602, 13.957404], [7.124723, 4.268501, 7.0], [-0.097096, 3.4148, 7.495911], [-0.097096, 3.4148, 9.231317], [-0.145644, 5.122201, 10.478702], [-0.097096, 3.4148, 11.726088], [-0.097096, 3.4148, 13.461494], [7.124723, 4.268501, 13.957404], [-0.048549, 1.707401, 7.0], [1.424944, 0.8537, 7.495911], [1.424944, 0.8537, 9.231317], [1.376397, 2.561101, 10.478702], [1.424944, 0.8537, 11.726088], [1.424944, 0.8537, 13.461494], [-0.048549, 1.707401, 13.957404], [-1.716232, 9.390703, 7.0], [-0.24274, 8.537002, 7.495911], [-0.24274, 8.537002, 9.231317], [2.898437, 0.0, 10.478702], [-0.24274, 8.537002, 11.726088], [-0.24274, 8.537002, 13.461494], [-1.716232, 9.390703, 13.957404], [4.080642, 9.390703, 7.0], [5.554135, 8.537002, 7.495911], [5.554135, 8.537002, 9.231317], [0.0, 0.0, 10.478702], [5.554135, 8.537002, 11.726088], [5.554135, 8.537002, 13.461494], [4.080642, 9.390703, 13.957404], [2.265362, 7.853302, 22.822342], [-0.367264, 6.999602, 21.228953], [0.550334, 8.707002, 19.973873], [1.347765, 6.145902, 19.973873], [2.265362, 7.853302, 18.718793], [-0.367264, 6.999602, 17.125404], [5.695421, 6.145902, 22.822342], [3.062794, 5.292202, 21.228953], [3.980392, 6.999602, 19.973873], [4.777823, 4.438502, 19.973873], [5.695421, 6.145902, 18.718793], [3.062794, 5.292202, 17.125404], [0.430166, 4.438501, 22.822342], [6.492852, 3.584801, 21.228953], [-1.284862, 5.292201, 19.973873], [-0.487431, 2.731101, 19.973873], [0.430166, 4.438501, 18.718793], [6.492852, 3.584801, 17.125404], [3.860225, 2.731101, 22.822342], [1.227598, 1.877401, 21.228953], [2.145196, 3.584801, 19.973873], [2.942627, 1.023701, 19.973873], [3.860225, 2.731101, 18.718793], [1.227598, 1.877401, 17.125404], [7.290283, 1.0237, 22.822342], [4.657656, 0.17, 21.228953], [5.575254, 1.8774, 19.973873], [3.182961, 9.560703, 19.973873], [7.290283, 1.0237, 18.718793], [4.657656, 0.17, 17.125404], [-1.164696, 9.560703, 22.822342], [4.89799, 8.707003, 21.228953], [0.31, 0.17, 19.973873], [-2.082294, 7.853303, 19.973873], [-1.164696, 9.560703, 18.718793], [4.89799, 8.707003, 17.125404]]}, "relaxed": {"symbols": ["N", "Si", "N", "Mo", "N", "Si", "N", "N", "Si", "N", "Mo", "N", "Si", "N", "N", "Si", "N", "Mo", "N", "Si", "N", "N", "Si", "N", "Mo", "N", "Si", "N", "N", "Si", "N", "Mo", "N", "Si", "N", "N", "Si", "N", "Mo", "N", "Si", "N", "N", "Si", "N", "Mo", "N", "Si", "N", "N", "Si", "N", "Mo", "N", "Si", "N", "N", "Si", "N", "Mo", "N", "Si", "N", "N", "Si", "N", "Mo", "N", "Si", "N", "N", "Si", "N", "Mo", "N", "Si", "N", "N", "Si", "N", "Mo", "N", "Si", "N", "Br", "Bi", "O", "O", "Bi", "Br", "Br", "Bi", "O", "O", "Bi", "Br", "Br", "Bi", "O", "O", "Bi", "Br", "Br", "Bi", "O", "O", "Bi", "Br", "Br", "Bi", "O", "O", "Bi", "Br", "Br", "Bi", "O", "O", "Bi", "Br"], "cell": [[8.695312, 0.0, 0.0], [-3.189724, 10.244402, 0.0], [0.0, 0.0, 30.04978]], "positions": [[2.721914, 6.841671, 7.0], [4.181736, 5.978363, 7.481846], [4.166108, 5.967812, 9.218522], [4.112148, 7.670998, 10.456622], [4.166102, 5.968264, 11.69459], [4.180397, 5.977839, 13.432883], [2.719853, 6.843883, 13.910583], [4.243834, 4.280648, 7.000471], [5.703797, 3.417184, 7.481778], [5.687775, 3.406417, 9.218216], [5.633165, 5.109696, 10.45547], [5.688213, 3.406303, 11.692101], [5.703117, 3.416989, 13.429517], [4.24374, 4.279695, 13.910199], [5.765922, 1.719478, 7.000552], [7.225949, 0.856059, 7.481586], [7.210446, 0.845338, 9.217908], [7.155926, 2.549139, 10.45505], [7.208944, 0.846696, 11.689817], [7.222992, 0.856554, 13.425718], [5.76503, 1.719587, 13.910114], [-0.176581, 6.841703, 7.000391], [1.283393, 5.97824, 7.481412], [1.268048, 5.967352, 9.217838], [1.213072, 7.670705, 10.454771], [1.269561, 5.966349, 11.690896], [1.28259, 5.977775, 13.42739], [-0.176983, 6.841219, 13.893884], [1.345559, 4.280586, 7.000062], [2.805339, 3.417197, 7.481967], [2.789817, 3.406367, 9.21865], [2.735834, 5.109768, 10.456072], [2.788801, 3.407251, 11.693724], [2.804231, 3.416684, 13.431456], [1.343421, 4.280814, 13.914133], [2.867418, 1.719508, 7.000444], [4.327381, 0.856146, 7.481791], [4.311526, 0.845794, 9.218225], [4.257297, 2.548789, 10.456534], [4.311984, 0.845803, 11.692767], [4.326047, 0.855333, 13.430651], [2.867188, 1.719625, 13.911379], [1.199857, 9.402895, 7.000329], [2.659764, 8.539344, 7.481476], [2.644292, 8.528399, 9.217827], [5.779088, -0.012227, 10.454814], [2.643575, 8.528481, 11.689694], [2.657364, 8.539433, 13.425467], [1.197528, 9.400172, 13.903118], [5.620227, 6.841825, 7.000227], [-1.615153, 5.978275, 7.481544], [-1.631173, 5.96754, 9.217709], [-1.685827, 7.671468, 10.454856], [-1.632941, 5.96883, 11.689068], [-1.616466, 5.978172, 13.424554], [5.619932, 6.840341, 13.915923], [7.142344, 4.280459, 7.000432], [-0.092955, 3.417148, 7.481522], [-0.108301, 3.406516, 9.217946], [-0.162895, 5.109891, 10.454994], [-0.107647, 3.40684, 11.691065], [-0.09431, 3.417165, 13.427723], [7.14308, 4.282826, 13.901667], [-0.030843, 1.71949, 7.000231], [1.428931, 0.856088, 7.481957], [1.413148, 0.845344, 9.218739], [1.359162, 2.548483, 10.456331], [1.413456, 0.844984, 11.694575], [1.427074, 0.85617, 13.432941], [-0.035061, 1.719753, 13.906593], [-1.698728, 9.402866, 7.000247], [-0.238756, 8.539461, 7.481568], [-0.254639, 8.529087, 9.217766], [2.880835, -0.011694, 10.455838], [-0.256326, 8.530575, 11.689719], [-0.240796, 8.538741, 13.425669], [-1.699015, 9.402733, 13.917304], [4.098322, 9.402793, 7.000242], [5.558113, 8.539451, 7.481856], [5.542284, 8.528971, 9.218579], [-0.01734, -0.012505, 10.456876], [5.543491, 8.52824, 11.695773], [5.55619, 8.539409, 13.434648], [4.09401, 9.40489, 13.903575], [2.26504, 7.853677, 23.049295], [-0.367752, 6.999775, 21.436174], [0.55037, 8.70859, 20.175031], [1.347585, 6.147229, 20.156644], [2.265858, 7.852065, 18.896735], [-0.369445, 7.002258, 17.295274], [5.695305, 6.145273, 23.049648], [3.063537, 5.291178, 21.436384], [3.981067, 6.998462, 20.17465], [4.778631, 4.437543, 20.158177], [5.695518, 6.146605, 18.895549], [3.062325, 5.292767, 17.281649], [0.431092, 4.438428, 23.049653], [6.49285, 3.585061, 21.435975], [-1.284527, 5.290806, 20.174792], [-0.486957, 2.730225, 20.155997], [0.431375, 4.438182, 18.896914], [6.487986, 3.578564, 17.286573], [3.859843, 2.731624, 23.049765], [1.227714, 1.877154, 21.436248], [2.143766, 3.586739, 20.175145], [2.941853, 1.025041, 20.157361], [3.861196, 2.730364, 18.893645], [1.231245, 1.878292, 17.283713], [7.290265, 1.022811, 23.04967], [4.657477, 0.169884, 21.43567], [5.576986, 1.875843, 20.175623], [3.184112, 9.559207, 20.156643], [7.289947, 1.024415, 18.89551], [4.658727, 0.176889, 17.28428], [-1.163872, 9.560354, 23.04978], [4.898332, 8.707602, 21.436432], [0.309894, 0.169208, 20.174837], [-2.082388, 7.85253, 20.157957], [-1.165461, 9.560936, 18.895371], [4.902967, 8.702223, 17.286285]]}}, "run_times": ["r²SCAN+rVV10 relaxation of a free sheet in VASP, on 11×11 k-points (7 atoms): 274 s on 16 vCPUs (AMD EPYC).", "r²SCAN and HSE06 bands of a free sheet in VASP, on 18×18 k-points (7 atoms): 652 s on 16 vCPUs (AMD EPYC).", "r²SCAN bands of a free sheet with spin–orbit coupling in VASP, on 36×36 k-points (7 atoms): 865 s on 16 vCPUs (AMD EPYC).", "r²SCAN+rVV10 relaxation of a free sheet in VASP, on 8×8 k-points (6 atoms): 520 s on 16 vCPUs (AMD EPYC).", "r²SCAN and HSE06 bands of a free sheet in VASP, on 12×12 k-points (6 atoms): 623 s on 16 vCPUs (Intel Xeon).", "r²SCAN bands of a free sheet with spin–orbit coupling in VASP, on 24×24 k-points (6 atoms): 733 s on 16 vCPUs (AMD EPYC).", "r²SCAN+rVV10 search for the stack's spacing in VASP, on 3×2 k-points (120 atoms): 3,212 s on 60 vCPUs (AMD EPYC).", "r²SCAN+rVV10 relaxation of the stack in VASP, on 3×2 k-points (120 atoms): 2,864 s on 60 vCPUs (AMD EPYC).", "r²SCAN+rVV10 energy and dipole of the stack in VASP, on 3×2 k-points (120 atoms): 1,013 s on 60 vCPUs (AMD EPYC).", "r²SCAN+rVV10 energy and dipole of the stack's lower sheet in VASP, on 3×2 k-points (84 atoms): 508 s on 60 vCPUs (AMD EPYC).", "r²SCAN+rVV10 energy and dipole of the stack's upper sheet in VASP, on 3×2 k-points (36 atoms): 415 s on 60 vCPUs (AMD EPYC)."]}